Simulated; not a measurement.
{"property": "migration barrier, by several methods", "host": "ZnTe", "host_structure": "zinc-blende", "defect": "interstitial Sn", "charge": 2, "unpaired_electrons": 0, "definition": "The highest point of the lowest path that was found on which the guest can travel without end in at least one direction, counted from the defect's lowest form (a form is a relaxed local minimum), at a fixed charge and spin. As for diffusion in equilibrium, the path needn't pass through that form, though a guest that starts there has to get out of it first. The guest may take a host atom's site while that atom stays beside it (within 3.3 Å for the lowest form, unless the path has a lower one, and about 4.7 Å on the way, or 0.3 Å more in the larger cell). It leaves out the energy to form the defect, and any trapping at others. That path is r²SCAN's, for travel in all three dimensions. A rough first look in r²SCAN tried the charges +4, +2 and 0, and set aside +4, for which it had no lowest form that held its carriers. This one was taken as the lowest of the rest over part of the gap. It needn't be the stable one at a given Fermi level.", "in_every_method": "The structures are r²SCAN's, in fixed supercells on the host's r²SCAN lattice, and the other methods' values are at those. A method shares the doubts of those that it builds on. There is no zero-point, thermal or spin–orbit term, and the two functionals have no added dispersion term. The values are for supercells with no spin polarisation, and a state with opposite moments on two parts of the defect can be lower. A charged cell has a uniform background, and no correction, which would nearly cancel in a barrier.", "check_against_measurements": "Only the two functionals were set against measurements of anything like this defect. The search can miss a lower form or path, which no later method would mend, and a measured barrier can include trapping or be along a harder direction.", "methods": [{"method": "r²SCAN", "program": "dft", "how": "Plane-wave PAW DFT, on the host's r²SCAN lattice, with the supercell fixed and all atoms free. Forms were relaxed from many starts and joined by climbing-image elastic bands, in r²SCAN at 420 eV, in 64 sites with 2×2×2 k-points. The search then went on from its low forms and hops in 128 sites with one mean-value k-point. In all it took 62 relaxations and 42 bands in r²SCAN. r²SCAN's barrier is from single points on the deciding structures, at 520 eV with 2×2×2 k-points. Those runs were made earlier, and aren't among the times below.", "known_error": "It missed 10 loosely measured barriers of interstitials, most in nitrides, by 0.43 eV on average (at worst 1.15 too low).", "barrier_eV": 0.99}, {"method": "HSE06", "program": "dft", "how": "r²SCAN's value, plus the change from r²SCAN to HSE06 in self-consistent single points, in 64 sites at 520 eV with 2×2×2 k-points.", "known_error": "With its own structures it did about as well as r²SCAN on those.", "barrier_eV": 1.0}, {"method": "RPA+ on r²SCAN's orbitals", "program": "dft", "how": "r²SCAN's value, plus the change from r²SCAN to exact exchange with random-phase correlation and a local short-range correction, evaluated once on r²SCAN's orbitals. That is for the whole cell of 64 sites at 500 eV, without the cores' correlation, at the one k-point (½, ½, 0).", "known_error": "It wasn't checked on this sort of defect, and was no nearer than r²SCAN to other guests' measured barriers. Another k-point moved its change by up to 0.24 eV in a test with a small gap, and by 0.03 or less in four others.", "barrier_eV": 0.9, "each_run_with_its_scf": ["41.6 minutes on 32 vCPUs, with 30 GiB", "40.9 minutes on 32 vCPUs, with 30 GiB"]}, {"method": "RPA+ on HSE06's orbitals", "program": "dft", "how": "HSE06's value, plus the change from HSE06 to exact exchange with random-phase correlation and a local short-range correction, evaluated once on HSE06's orbitals. That is for the whole cell of 64 sites at 500 eV, without the cores' correlation, at the one k-point (½, ½, 0).", "known_error": "It wasn't checked on this sort of defect, and was no nearer than r²SCAN to other guests' measured barriers. Other k-points moved its change by up to 0.05 eV in five hops in Si and Ge.", "barrier_eV": 0.9, "each_run_with_its_scf": ["54.1 minutes on 32 vCPUs, with 39 GiB", "62.4 minutes on 32 vCPUs, with 39 GiB"]}, {"method": "CCSD(T) embedded in RPA+", "program": "dft", "how": "The value in RPA+ on HSE06's orbitals, plus the change when coupled cluster with singles, doubles and perturbative triples replaces it for a region around the defect, in the same cell and at the same k-point. It keeps about 8 to 11 virtual natural orbitals for each occupied one, with an MP2 correction for more. The rest of the crystal stays in RPA+.", "known_error": "It wasn't checked on this sort of defect, and was no nearer than r²SCAN to other guests' measured barriers. A larger region or more virtual orbitals moved it by up to 0.03 eV in five simple closed-shell hops.", "why_null": "It wasn't run, since a region of whole shells, with all the nearest neighbours of the atoms that change, would have over about 48 occupied orbitals, the limit that was set for these machines' memory.", "barrier_eV": null}], "structures": {"about": "r²SCAN's places in the smaller cell, in Å, of the atoms near the change, at the minimum and then at the saddle, where like atoms are paired by nearness. The saddle needn't lie beside the minimum, so the arrows needn't show a single hop, and an atom's periodic image may be nearer to the guest than the place that is shown.", "unit_cell_ang": [[6.114, 0.0, 0.0], [0.0, 6.114, 0.0], [0.0, 0.0, 6.114]], "supercell_ang": [[0.0, 0.0, 12.228], [12.228, 0.0, 0.0], [0.0, 12.228, 0.0]], "atoms": ["Sn 0.00 0.00 0.00 → -0.85 0.92 0.86", "Zn -1.65 1.68 1.66 → -1.41 4.47 1.42", "Te -3.12 3.14 3.14 → -2.86 2.83 2.88", "Te 0.02 3.14 0.00 → 0.32 3.54 -0.31", "Te 0.02 6.11 3.06 → 0.02 6.15 3.08", "Te -3.05 6.11 0.00 → -3.07 6.15 -0.01", "Te 0.02 0.00 3.13 → 0.15 -0.19 3.34", "Te -3.12 0.00 0.00 → -3.34 -0.20 -0.15", "Zn -1.65 -1.67 -1.67 → -1.61 -1.60 -1.58", "Zn 1.69 1.65 -1.67 → 1.67 1.47 -1.66", "Zn 1.68 -1.67 1.65 → 1.58 -1.60 1.62", "Te 0.02 -0.01 -3.14 → -0.03 0.00 -3.02", "Te 0.02 -3.14 -0.01 → 0.01 -3.01 0.00", "Te 3.16 0.00 0.00 → 3.03 0.01 0.05", "Zn -1.50 4.61 4.61 → -1.54 4.48 4.58", "Zn -4.60 4.61 1.51 → -4.57 4.47 1.55", "Zn 1.59 4.62 1.57 → 1.77 4.78 1.58", "Zn -1.56 4.62 -1.58 → -1.57 4.78 -1.76", "Zn -1.55 7.60 1.57 → -1.51 7.74 1.52"]}, "run_times": ["r²SCAN single point, in the DFT code, 2 runs (65 atoms): 31 to 50 s each on 16 vCPUs (AMD EPYC, Intel Xeon).", "HSE06 single point, in the DFT code, 2 runs (65 atoms): 274 to 275 s each on 16 vCPUs (AMD EPYC).", "RPA+ single point on r²SCAN's orbitals, in the DFT code, 2 runs (65 atoms): 2,457 to 2,498 s each on 32 vCPUs (AMD EPYC).", "RPA+ single point on HSE06's orbitals, in the DFT code, 2 runs (65 atoms): 3,250 to 3,746 s each on 32 vCPUs (AMD EPYC)."]}